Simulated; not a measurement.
{"formula": "LaNiIn", "space_group": "P-62m", "property": "vacancy", "of": {"defect": "Ni vacancy", "site": ["Ni", "2d", "1/3", "2/3", 0.5], "charge": 0}, "method": {"name": "r²SCAN supercell, relaxed in a fixed cell", "program": "dft", "known_error": "In 25 pure metals the vacancy's energy was 0.3 eV from the measured one on average and up to 1.1 eV off; no alloy or metallic compound was checked, and of magnetic compounds only two oxides, whose O vacancies were 0.3 and 0.9 eV too high."}, "notes": ["It is in a supercell of 54 atoms that repeats every 11.1 Å.", "In the compound the chemical potential of Ni is at most its element's, and wherever it is lower, the vacancy costs less by as much.", "An element's sites are numbered in the order in which the structure lists them.", "The remaining notes are on the crystal's structure and ground state.", "A real form can lie above another if it is made at high pressure or temperature. DFT can also misrank two forms, as r²SCAN puts rutile above anatase, and hcp Co above bcc."], "caution": "The crystal's structure or ground state is in some doubt; see the notes after the results.", "structure": {"cell": {"a": 7.587, "c": 4.035}, "sites": [["La", "3f", 0.4177, 0, 0], ["Ni", "1a", 0, 0, 0], ["Ni", "2d", "1/3", "2/3", 0.5], ["In", "3g", 0.7595, 0, 0.5]], "relaxed_in": "r²SCAN", "starting_structure": "a calculated one from the Materials Project"}, "values": {"formation_energy_with_its_atom_put_in_its_element_eV": 0.48, "the_same_with_no_atom_moved_eV": 0.59, "element_as": "ferromagnetic fcc Ni (space group Fm-3m)", "change_of_net_moment_muB": 0.0}, "ground_state": {"method": "r²SCAN", "program": "dft", "energy_above_hull_meV_per_atom": 41, "magnetic_order": "none"}, "notes_on_the_results": {"notes": ["Of the sites that DFT relaxed, the cheapest is Ni2.", "Relaxing moves the nearest atoms: 3 In by 0.08 Å outwards; 6 La by 0.05 Å outwards.", "A learned potential (PET-OMat) gave DFT its first guesses, and found no other low minimum by pushing the atoms around this vacancy. Also relaxed: Ni1, 0.22 eV higher (its largest move is La's 0.07 Å). That comparison is only on the relaxation's coarser k-points.", "The remaining notes are on the crystal's structure and ground state.", "The crystal lies 41 meV per atom above another structure of this formula, one from OQMD in space group C2/m."]}, "run_times": {"this_property": ["The learned potential PET-OMat, relaxations of a supercell with a vacancy (53 atoms, 2 defect positions): 36 s on 16 vCPUs (AMD EPYC).", "r²SCAN relaxation in a fixed cell, 3 runs (3×3×3 k-mesh, 4 steps): from 71 s to 1.9 min (both of those: 53 atoms) on 16 vCPUs (Intel Xeon), summing to 4.6 min.", "r²SCAN single point, 8 runs: from 34 s (53 atoms, 3×3×3 k-mesh) to 7.4 min (53 atoms, 175 k-points) on 16 vCPUs (Intel Xeon), summing to 22 min.", "r²SCAN single point (9 atoms, 162 k-points): 25 s on 4 vCPUs (Intel Xeon).", "Together these used 7.3 vCPU-hours.", "Its runs, timed or not, include those on the perfect crystal, but not any shared ones behind its element's energy."]}}